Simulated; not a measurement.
{"formula": "Ge", "space_group": "Pbcm", "property": "band gap", "method": {"name": "HSE06, without phonons or spin–orbit coupling, but for the values that name the coupling", "program": "dft", "known_error": "In our tests on 27 semiconductors to which it gave under 1 eV, HSE06 missed the measured gap by 0.2 eV on average."}, "caution": "The crystal's structure or ground state is in some doubt; see the notes after the results.", "values": {"band_gap_eV": 0.85, "gap_type": "direct", "valence_top_at": "Γ", "conduction_bottom_at": "Γ", "least_direct_gap_eV": 0.85, "band_gap_with_spin_orbit_eV": 0.83}, "structure": {"cell": {"a": 8.199, "b": 11.79, "c": 7.788}, "sites": [["Ge", "4c", 0.1542, 0.25, 0], ["Ge", "4d", 0.3314, 0.2211, 0.25], ["Ge", "4d", 0.4346, 0.5836, 0.25], ["Ge", "4d", 0.4843, 0.8869, 0.25], ["Ge", "8e", 0.0249, 0.5872, 0.5852], ["Ge", "8e", 0.3011, 0.6472, 0.5116]], "relaxed_in": "r²SCAN", "starting_structure": "a calculated one from the Open Quantum Materials Database"}, "ground_state": {"method": "r²SCAN", "program": "dft", "energy_above_hull_meV_per_atom": 67, "band_gap_eV": 0.55, "magnetic_order": "none"}, "notes_on_the_results": {"notes": ["The gap with spin–orbit coupling is HSE06's, less the 0.02 eV that the coupling takes from the gap in r²SCAN on this structure.", "The remaining notes are on the crystal's structure and ground state.", "Another structure of this formula, a measured one (COD 9011999) in space group Fd-3m, lies 66 meV per atom below the crystal."]}, "run_times": {"this_property": ["HSE06 single point with band energies (32 atoms, 18 k-points, bands at 5 k-points): 50 s on 32 vCPUs (Intel Xeon).", "r²SCAN+SOC single point with band energies (32 atoms, 24 k-points, with a search for the band edges over many further k-points): 63 s on 16 vCPUs (Intel Xeon).", "Together these used 43 vCPU-minutes.", "Of these, the runs added for a study of the band edges with spin–orbit coupling (methods run: r²SCAN+SOC) used 17 vCPU-minutes.", "A calculation may also rest on runs that weren't added for it."]}}